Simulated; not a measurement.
{"formula": "LaSbO2Se", "space_group": "Cmcm", "property": "elastic stiffness", "method": {"name": "r²SCAN, from the stresses under strains of about 1% with the atoms relaxed, at 0 K", "program": "dft", "known_error": "In our tests of r²SCAN on semiconductors and insulators without moments, the bulk modulus was typically 6% from the measured one (167 crystals), and the shear modulus 4%, mostly too high (57)."}, "notes": ["The constants are the independent ones, in Voigt's notation, with x along a and y in the plane of a and b.", "The first three moduli are a polycrystal's, as Hill's means of Reuss's and Voigt's bounds, and they give the sound speeds and the Debye temperature. The hydrostatic bulk modulus is a single crystal's, in the limit of zero pressure. The minimum conductivity is Cahill's estimate of what vibrations alone would carry in the same solid fully disordered, at high temperature, and isn't the crystal's.", "An elastically stable crystal can still have unstable vibrations.", "The values leave out spin–orbit coupling.", "The remaining notes are on the crystal's structure and ground state.", "The gap in r²SCAN is typically 20 to 30% too narrow, by our tests."], "structure": {"cell": {"a": 5.582, "b": 12.04, "c": 5.487}, "sites": [["La", "4c", 0, 0.1264, 0.25], ["Sb", "4c", 0, 0.4185, 0.25], ["O", "8e", 0.2689, 0, 0], ["Se", "4c", 0, 0.7541, 0.25]], "relaxed_in": "r²SCAN", "starting_structure": "a calculated one from the Alexandria database"}, "values": {"bulk_modulus_GPa": 86.1, "shear_modulus_GPa": 49.5, "young_modulus_GPa": 125, "poisson_ratio": 0.26, "elastically_stable": true, "elastic_constants_GPa": {"C11": 188, "C12": 51.8, "C13": 51.9, "C22": 105, "C23": 45.5, "C33": 224, "C44": 51.5, "C55": 46.3, "C66": 37.7}, "density_g_per_cm3": 6.69, "hydrostatic_bulk_modulus_GPa": 81.7, "bulk_modulus_bounds_GPa": [81.7, 90.6], "shear_modulus_bounds_GPa": [47.4, 51.6], "universal_anisotropy_index": 0.55, "bulk_over_shear_modulus": 1.74, "young_moduli_along_x_y_z_GPa": [159, 85.9, 199], "linear_compressibilities_along_x_y_z_per_TPa": [2.67, 7.18, 2.39], "longitudinal_sound_speed_km_per_s": 4.77, "transverse_sound_speed_km_per_s": 2.72, "mean_sound_speed_km_per_s": 3.02, "debye_temperature_K": 341, "minimum_lattice_thermal_conductivity_W_per_m_K": 0.81}, "ground_state": {"method": "r²SCAN", "program": "dft", "energy_above_hull_meV_per_atom": 47, "magnetic_order": "none"}, "run_times": {"this_property": ["r²SCAN relaxation in a fixed cell for the elastic constants, 6 runs (10 atoms, 120 k-points): from 9 s to 15 s (both of those: 5 steps) on 16 vCPUs (Intel Xeon), summing to 74 s.", "r²SCAN relaxation in a fixed cell for the elastic constants (10 atoms, 120 k-points, 2 steps): 17 s on 4 vCPUs (Intel Xeon).", "Together these used 21 vCPU-minutes."]}}